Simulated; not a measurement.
{"formula": "Sr3ZnSi2", "space_group": "P2_1/c", "property": "effective masses", "method": {"name": "r²SCAN without spin–orbit coupling or phonons, as the bare bands' conductivity masses, averaged over each edge's carriers at 300 K", "program": "The DFT code and BoltzTraP2 26.3.1", "known_error": "In our tests against HSE06 with spin–orbit coupling, r²SCAN's mean masses were 8% off for the electrons of 12 semiconductors and 13% off for the holes of nine, which were mostly too light."}, "notes": ["A carrier's mass is the harmonic mean over directions.", "The distance to the next band is the least at one k-point, among the states within 0.1 eV of the edge."], "structure": {"cell": {"a": 7.797, "b": 10.721, "c": 10.037, "beta": 109.55}, "sites": [["Sr", "4e", 0.2131, 0.2252, 0.3099], ["Sr", "4e", 0.2601, 0.56, 0.5251], ["Sr", "4e", 0.2849, 0.5321, 0.1116], ["Zn", "4e", 0.2695, 0.6807, 0.8224], ["Si", "4e", 0.0365, 0.5392, 0.7675], ["Si", "4e", 0.4681, 0.2079, 0.1221]], "relaxed_in": "r²SCAN", "starting_structure": "a calculated one from the Alexandria database"}, "values": {"electron_mass_mₑ": 2.0, "electron_masses_by_direction_mₑ": {"along b": 1.2, "at 8° from a": 2.0, "at 8° from the normal to the ab plane": 4.9}, "electron_density_of_states_mass_mₑ": 2.6, "effective_density_of_conduction_states_at_300_K_per_cm3": 1.1e+20, "conduction_bottom_at": "Γ", "distance_to_the_next_conduction_band_eV": 0.0, "hole_mass_mₑ": 2.9, "hole_masses_by_direction_mₑ": {"at 5° from a": 2.4, "along b": 3.0, "at 5° from the normal to the ab plane": 3.5}, "hole_density_of_states_mass_mₑ": 5.8, "effective_density_of_valence_states_at_300_K_per_cm3": 3.5e+20, "valence_top_at": "Γ", "distance_to_the_next_valence_band_eV": 0.0}, "ground_state": {"method": "r²SCAN", "program": "dft", "energy_above_hull_meV_per_atom": 80, "magnetic_order": "none"}, "notes_on_the_results": {"notes": ["The remaining notes are on the crystal's structure and ground state.", "At its size, the gap in r²SCAN is typically 20 to 40% too narrow, by our tests, and can be under half the real one."]}, "run_times": {"this_property": ["r²SCAN single point with band energies, 5 runs (24 atoms, 36 k-points): from 15 s (bands at 26 k-points) to 1.8 min (bands at 320 k-points) on 16 vCPUs, summing to 4.4 min.", "BoltzTraP2, band interpolation and Boltzmann transport (24 atoms, 12 bands, 430 irreducible k-points): 4 s on 4 vCPUs (AMD EPYC).", "Together these used 70 vCPU-minutes."]}}